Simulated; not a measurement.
{"formula": "Ba6Ru2ON6", "space_group": "R-3", "property": "phonon spectrum", "method": {"name": "harmonic phonons by finite displacements in r²SCAN", "program": "The DFT code for the forces and phonopy 4.13 for the interpolation, with our own scripts for the force constants and sums", "known_error": "In our tests on crystals that r²SCAN makes magnetic metals, the highest optical frequency at Γ, without any longitudinal shift, was typically 4% from the measured one and at worst 19% (12 crystals), but it gave a stable ferromagnet (hcp Co) a large imaginary mode in two programs."}, "notes": ["The force constants are from frozen waves at 4 distinct wavevectors, on a superlattice that is at least 14 Å across.", "The k-mesh stands for a supercell 44 Å across, and not the 48 or more that we aim at in a metal, to keep within our limits on one calculation's memory and time.", "The electrons are smeared by 0.15 eV, which weakens any anomaly that comes from the Fermi surface.", "The sums over the modes are given whether or not the crystal survives to each temperature, and leave out anharmonicity, thermal expansion, the electrons' part and the spins' part.", "The k-points can move a metal's low modes far: in our tests a denser mesh raised one by half in one metal, and made a large imaginary one real in another.", "The spectrum is that of this magnetic state, and weak moments that the real metal lacks could hide an instability.", "An instability that the Fermi surface causes between the calculated wavevectors could be missed, as could a weak one to a uniform strain.", "The Debye temperature is that of a Debye spectrum with the same mean frequency, and can lie far from the usual one, which rests on the sound waves.", "The dispersion's lines are in the reciprocal axes of the conventional cell, and run from Γ up to the wave that doubles the primitive cell. A point with * is interpolated, which is least sure for the lowest branches, and can make a real mode imaginary.", "Wavevectors q are in the reciprocal axes of the conventional cell.", "The remaining notes are on the crystal's structure and ground state.", "r²SCAN can give a metal moments that are too large, or that the real one lacks, and can choose the wrong order."], "caution": "The crystal's structure or ground state is in some doubt; see the notes after the results.", "values": {"has_imaginary_modes": false, "highest_frequency_cm-1": 764, "optical_frequencies_at_gamma_cm-1": [45, 45, 62, 62, 71, 71, 83, 85, 89, 89, 90, 97, 99, 106, 106, 112, 135, 135, 143, 147, 147, 177, 177, 189, 205, 208, 208, 216, 216, 249, 271, 277, 277, 281, 294, 294, 590, 590, 598, 598, 671, 764], "frequencies_at_zone_boundary_cm-1": {"q = (1/2, 0, 1/2)": [38, 39, 46, 54, 59, 65, 69, 74, 82, 85, 89, 91, 93, 96, 96, 98, 104, 110, 118, 136, 143, 144, 147, 156, 176, 177, 198, 201, 203, 212, 213, 233, 249, 266, 266, 279, 282, 283, 310, 580, 588, 596, 609, 707, 724], "q = (0, 0, 3/2)": [40, 40, 44, 44, 67, 67, 70, 76, 79, 79, 91, 92, 92, 95, 98, 98, 102, 108, 109, 140, 145, 145, 146, 146, 184, 184, 185, 185, 193, 198, 231, 231, 242, 253, 253, 284, 288, 299, 299, 604, 604, 604, 604, 703, 715], "q = (0, 1/2, 1)": [43, 49, 52, 58, 63, 68, 72, 73, 77, 83, 88, 89, 90, 98, 99, 101, 112, 115, 116, 125, 145, 148, 149, 158, 168, 193, 198, 200, 204, 206, 220, 229, 241, 255, 270, 272, 288, 293, 305, 585, 587, 613, 628, 680, 721]}, "dispersion_cm-1": {"(ζ, 0, 0)": {"ζ = 0": [0, 0, 0, 45, 45, 62, 62, 71, 71, 83, 85, 89, 89, 90, 97, 99, 106, 106, 112, 135, 135, 143, 147, 147, 177, 177, 189, 205, 208, 208, 216, 216, 249, 271, 277, 277, 281, 294, 294, 590, 590, 598, 598, 671, 764], "ζ = 3/4*": [36, 44, 51, 53, 57, 64, 70, 76, 78, 82, 87, 89, 93, 94, 96, 102, 105, 108, 111, 134, 143, 144, 149, 156, 176, 180, 191, 196, 201, 206, 226, 233, 235, 255, 269, 279, 284, 290, 307, 590, 591, 598, 619, 694, 726], "ζ = 3/2": [43, 49, 52, 58, 63, 68, 72, 73, 77, 83, 88, 89, 90, 98, 99, 101, 112, 115, 116, 125, 145, 148, 149, 158, 168, 193, 198, 200, 204, 206, 220, 229, 241, 255, 270, 272, 288, 293, 305, 585, 587, 613, 628, 680, 721]}, "(ζ, ζ, 0)": {"ζ = 0": [0, 0, 0, 45, 45, 62, 62, 71, 71, 83, 85, 89, 89, 90, 97, 99, 106, 106, 112, 135, 135, 143, 147, 147, 177, 177, 189, 205, 208, 208, 216, 216, 249, 271, 277, 277, 281, 294, 294, 590, 590, 598, 598, 671, 764], "ζ = 1/3*": [40, 48, 52, 56, 64, 70, 70, 73, 79, 82, 85, 90, 91, 95, 96, 103, 107, 115, 116, 132, 143, 148, 151, 157, 173, 186, 190, 202, 205, 214, 222, 225, 252, 256, 269, 274, 281, 295, 302, 580, 590, 602, 620, 706, 712], "ζ = 1/2": [43, 49, 52, 58, 63, 68, 72, 73, 77, 83, 88, 89, 90, 98, 99, 101, 112, 115, 116, 125, 145, 148, 149, 158, 168, 193, 198, 200, 204, 206, 220, 229, 241, 255, 270, 272, 288, 293, 305, 585, 587, 613, 628, 680, 721]}, "(0, 0, ζ)": {"ζ = 0": [0, 0, 0, 45, 45, 62, 62, 71, 71, 83, 85, 89, 89, 90, 97, 99, 106, 106, 112, 135, 135, 143, 147, 147, 177, 177, 189, 205, 208, 208, 216, 216, 249, 271, 277, 277, 281, 294, 294, 590, 590, 598, 598, 671, 764], "ζ = 3/4*": [25, 25, 48, 48, 48, 63, 63, 75, 75, 84, 87, 87, 89, 92, 98, 104, 105, 105, 108, 138, 138, 141, 147, 147, 176, 176, 190, 196, 196, 203, 224, 224, 246, 266, 266, 276, 285, 299, 299, 590, 590, 608, 608, 679, 747], "ζ = 3/2": [40, 40, 44, 44, 67, 67, 70, 76, 79, 79, 91, 92, 92, 95, 98, 98, 102, 108, 109, 140, 145, 145, 146, 146, 184, 184, 185, 185, 193, 198, 231, 231, 242, 253, 253, 284, 288, 299, 299, 604, 604, 604, 604, 703, 715]}}, "density_of_states": {"bin_width_cm-1": 40, "percent_of_modes": [2, 18, 22, 11, 8, 10, 8, 7, 0, 0, 0, 0, 0, 0, 5, 3, 0, 3, 1, 0]}, "mean_frequency_cm-1": 213, "mean_frequency_by_element_cm-1": {"Ba": 88, "Ru": 173, "O": 261, "N": 343}, "debye_temperature_of_the_mean_frequency_K": 408, "widest_gap_cm-1": 268, "branch_groups": [{"branches": 19, "range_cm-1": [0, 119], "kinetic_energy_percent": {"Ba": 82, "Ru": 14}}, {"branches": 5, "range_cm-1": [125, 159], "kinetic_energy_percent": {"Ba": 40, "Ru": 37, "N": 22}}, {"branches": 15, "range_cm-1": [168, 310], "kinetic_energy_percent": {"N": 72, "O": 19}}, {"branches": 4, "range_cm-1": [578, 628], "kinetic_energy_percent": {"N": 87, "Ru": 12}}, {"branches": 2, "range_cm-1": [671, 764], "kinetic_energy_percent": {"N": 99}}], "zero_point_energy_meV_per_atom": 39.6, "vibrational_free_energy_meV_per_atom": {"50 K": 39, "100 K": 34, "200 K": 14, "298 K": -16, "600 K": -149, "1000 K": -384}, "vibrational_entropy_J_per_K_mol_atoms": {"50 K": 4.9, "100 K": 12.9, "200 K": 25.2, "298 K": 33.6, "600 K": 49.9, "1000 K": 62.3}, "isochoric_heat_capacity_J_per_K_mol_atoms": {"50 K": 8.3, "100 K": 14.9, "200 K": 20.1, "298 K": 22.1, "600 K": 24.1, "1000 K": 24.6}, "isochoric_specific_heat_at_298_K_J_per_g_K": 0.295, "mean_on_site_force_constant_N_per_m": {"Ba": 74, "Ru": 294, "O": 67, "N": 131}, "rms_displacement_along_one_axis_at_298_K_Å": {"Ba": 0.109, "Ru": 0.086, "O": 0.106, "N": 0.117}, "rms_displacement_along_one_axis_at_0_K_Å": {"Ba": 0.041, "Ru": 0.038, "O": 0.066, "N": 0.07}, "rms_displacement_by_axis_at_298_K_Å": {"Ba": {"c": 0.12, "perpendicular to c": 0.102}, "Ru": {"c": 0.096, "perpendicular to c": 0.081}, "O": {"c": 0.113, "perpendicular to c": 0.102}, "N": {"c": 0.132, "perpendicular to c": 0.108}}}, "structure": {"cell": {"a": 8.046, "c": 17.295}, "sites": [["Ba", "18f", 0.016, 0.4289, 0.7478], ["Ru", "6c", 0, 0, 0.2492], ["O", "3a", 0, 0, 0], ["N", "18f", 0.0088, 0.2301, 0.2478]], "relaxed_in": "r²SCAN", "starting_structure": "a calculated one, made by putting other elements into a structure from the Materials Project or the Crystallography Open Database and relaxing it with the learned potential PET-OMat"}, "ground_state": {"method": "r²SCAN", "program": "dft", "energy_above_hull_meV_per_atom": 0, "magnetic_order": "antiferromagnetic"}, "notes_on_the_results": {"notes": ["The zone's boundary is listed only where a wave doubles the cell. The softest mode there has 91% of its kinetic energy on Ba. Ba moves furthest.", "The forces are those of its calculated antiferromagnetic order at 0 K.", "The remaining notes are on the crystal's structure and ground state.", "The ground state's Fermi level lies about 0.2 eV below a gap of about 0.6 eV, with 2 holes between them for every 30 atoms.", "The ground state leaves out spin–orbit coupling, which is strong on Ru, and can change or remove the moments, and with them the order and any gap."]}, "run_times": {"this_property": ["r²SCAN single point, 73 runs (spin-polarised): from 29 s (30 atoms, 108 k-points) to 3.0 min (60 atoms, 54 k-points) on 16 vCPUs (AMD EPYC), summing to 2.6 h.", "phonopy, phonon spectrum and thermal properties from given force constants (15 atoms): 1 s on 4 vCPUs (AMD EPYC).", "phonopy, phonon density of states from given force constants (15 atoms): 1 s on 4 vCPUs (AMD EPYC).", "phonopy, phonon dispersion from given force constants (15 atoms): 1 s on 4 vCPUs (AMD EPYC).", "Together these used 41 vCPU-hours."]}}